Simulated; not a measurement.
{"formula": "Ba2As", "space_group": "Cmce", "property": "relaxed structure and formation energy", "method": {"name": "r²SCAN+rVV10", "program": "dft", "known_error": "On layered crystals in our tests, it missed measured formation enthalpies by 0.08 eV per atom and volumes by 1.9% on average. Its competing phases and elements may have used any of our builds. Put on one zero, their energies agreed within 0.13 meV per atom in nine of ten, but about one magnetic run in fifty ended in another state."}, "notes": ["A learned potential took the relaxation's first steps, and DFT finished it. No distortion of lower symmetry was looked for, except any that an order of spins or orbitals brings, so the crystal may be unstable against one.", "The formation energy is relative to bcc Ba and grey As."], "caution": "Some of these results are doubtful; see the notes after them.", "structure": {"cell": {"a": 4.79, "b": 8.077, "c": 15.98}, "sites": [["Ba", "8f", 0, 0.1636, 0.3912], ["As", "4a", 0, 0, 0]], "relaxed_in": "r²SCAN+rVV10", "before_relaxation": {"source": "a calculated one from the Alexandria database", "space_group": "Cmce", "cell": {"a": 4.784, "b": 8.22, "c": 16.375}, "sites": [["Ba", "8f", 0, 0.1658, 0.3927], ["As", "4a", 0, 0, 0]]}}, "values": {"formation_energy_eV_per_atom": -1.086, "energy_above_hull_meV_per_atom": 59, "cohesive_energy_eV_per_atom": 3.59, "band_gap_eV": 0.0, "states_at_fermi_level_per_eV_per_atom": 0.2, "unenhanced_sommerfeld_coefficient_mJ_per_K2_per_mol_of_atoms": 0.48, "density_g_per_cm3": 3.76, "volume_Å3_per_atom": 51.52, "magnetic_order": "antiferromagnetic", "kind_of_order_is_decided_in_this_method": true, "net_moment_μB_per_formula_unit": 0.0, "dimensions_of_bonding": 2, "is_polar": false, "nearest_neighbours_Å": {"Ba–As": 3.23}, "neighbours": {"Ba": "3 As (1 at 3.23 and 2 at 3.24 Å) [BaAs₃, with angles of 93 and 95°]", "As": "6 Ba (2 at 3.23 and 4 at 3.24 Å) [AsBa₆ octahedron, angles 85 to 95°]"}, "lowest_mixture_of_other_formulas": [{"formula": "Ba5As3", "space_group": "P6_3/mcm", "share_of_atoms": 0.889, "formation_energy_eV_per_atom": -1.288, "structure_is_from": "the Materials Project"}, {"formula": "Ba", "share_of_atoms": 0.111}], "energy_above_that_mixture_meV_per_atom": 59}, "measured": ["Measured on Ba2As (I4/mmm): volume 38.07 Å³/atom (diffraction)."], "notes_on_the_results": {"notes": ["The hull is built from a list of measured and predicted phases of these elements, in the same method. Most of those were relaxed by a learned potential and then loosely by DFT, which in a few left the potential's cell as it was. Unlike the crystal, the competing phases and elements weren't searched for opposed orders of spins that no one atom holds, which could lower some of them.", "The states at the Fermi level are averaged over about 0.1 eV. Its bands overlap so little that this average may be what gives it most of them, so they and the Sommerfeld coefficient are only rough.", "Through its 3 As, Ba shares edges with 3 Ba, and corners with 9 Ba (Ba–As–Ba 93 to 180°).", "The strongest bonds, judged by their lengths, form layers, and the shortest contact between those is Ba–Ba at 5.11 Å.", "Each spin is spread over several atoms or lies between them. The spin density's absolute value adds up to 0.67 μB per formula unit, and the moments within atomic spheres, without their signs, to 0.01. The state that counts as parallel spins has a net moment of 0.83 μB per formula unit. DFT often gives a metal weak moments that the real one lacks, so this one's may not be real.", "It has no gap, as the valence and conduction bands overlap, by at least 0.05 eV.", "In a separate calculation of its elastic constants at 0 K, a strain lowered the structure's energy, so it came out mechanically unstable. These values are for it undistorted. That separate calculation had parallel spins, on the nearly identical structure to which they relax."]}, "run_times": {"relaxation_and_ground_state": ["The learned potential PET-MAD, first guess at the structure, which DFT may not use (6 atoms): 12 s on 4 vCPUs (Intel Xeon).", "r²SCAN+rVV10 single point, 6 runs (6 atoms): from 11 s (120 k-points, light settings) to 89 s (120 k-points, spin-polarised, light settings) on 4 vCPUs (AMD EPYC), summing to 3.1 min.", "r²SCAN+rVV10 single point, 3 runs (spin-polarised, light settings): from 10 s (12 atoms, 60 k-points) to 14 s (6 atoms, 120 k-points) on 16 vCPUs (AMD EPYC), summing to 37 s.", "r²SCAN+rVV10 relaxation, 4 runs (6 atoms): from 11 s (128 k-points, 6 steps) to 16 s (324 k-points, 4 steps) on 16 vCPUs (AMD EPYC), summing to 57 s.", "r²SCAN+rVV10 single point, 22 runs (spin-polarised): from 16 s (12 atoms, 24 k-points, light settings) to 2.8 min (12 atoms, 36 k-points, light settings) on 4 vCPUs (Intel Xeon), summing to 24 min.", "r²SCAN+rVV10 single point (12 atoms, 162 k-points, spin-polarised): 3.5 min on 16 vCPUs (Intel Xeon).", "r²SCAN+rVV10 relaxation (12 atoms, 64 k-points, spin-polarised, 5 steps): 4.9 min on 4 vCPUs (Intel Xeon).", "r²SCAN+rVV10 relaxation (12 atoms, 162 k-points, spin-polarised, 2 steps): 90 s on 16 vCPUs (Intel Xeon).", "r²SCAN+rVV10 single point with band energies (12 atoms, 162 k-points, bands at 102 k-points, spin-polarised): 2.0 min on 16 vCPUs (Intel Xeon).", "r²SCAN+rVV10 single point with band energies, 2 runs (12 atoms, 162 k-points, spin-polarised): 3.0 min (bands at 27 k-points) and 3.5 min (bands at 37 k-points) on 4 vCPUs (Intel Xeon).", "Together these used 4.9 vCPU-hours."]}}